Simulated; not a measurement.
{"formula": "Ra(HF2)2", "space_group": "Fddd", "property": "relaxed structure and formation energy", "method": {"name": "r²SCAN", "program": "dft", "known_error": "On oxides and halides in our tests, it missed measured formation enthalpies by 0.07 eV per atom and volumes by 1% on average."}, "notes": ["A learned potential took the relaxation's first steps, and DFT finished it. No distortion of lower symmetry was looked for, except any that an order of spins or orbitals brings, so the crystal may be unstable against one.", "The values with spin–orbit coupling rest on a further run, with no atom moved. All the others leave it out.", "The hull is built from a list of measured and predicted phases of these elements, in the same method. Most of those were relaxed by a learned potential and then loosely by DFT, which in a few left the potential's cell as it was.", "The formation energy leaves out zero-point energy, which matters with so much hydrogen.", "The formation energy is relative to bcc Ra, H₂ molecules and F₂ molecules.", "Our list of phases has no other structure of this formula, so none was compared.", "Nearly all the compounds of Ra from which the hull is built are copies of like elements' compounds, so a missing competing phase is likelier than usual.", "Radium has no stable isotope, so this crystal is radioactive.", "The gap of a halide in r²SCAN is typically 25 to 35% too narrow, by our tests.", "With spin–orbit coupling a gap in r²SCAN is usually too narrow, so it needn't be nearer the real one than the gap without."], "structure": {"origin_choice": 2, "cell": {"a": 5.887, "b": 11.709, "c": 13.018}, "sites": [["Ra", "8a", 0.125, 0.125, 0.125], ["H", "16g", 0.125, 0.125, 0.4951], ["F", "32h", 0.0217, 0.312, 0.0032]], "relaxed_in": "r²SCAN", "before_relaxation": {"source": "a guess, made by putting other elements into another crystal's structure, with its cell estimated from like compounds, by learned potentials and a fit to DFT's volumes", "space_group": "Fddd", "origin_choice": 2, "cell": {"a": 5.974, "b": 11.697, "c": 12.709}, "sites": [["Ra", "8a", 0.125, 0.125, 0.125], ["H", "16g", 0.125, 0.125, 0.4947], ["F", "32h", 0.02, 0.312, 0.0033]]}}, "values": {"formation_energy_eV_per_atom": -2.743, "energy_above_hull_meV_per_atom": 0, "cohesive_energy_eV_per_atom": 4.12, "band_gap_eV": 7.6, "gap_is_direct": false, "least_direct_gap_eV": 7.61, "density_g_per_cm3": 4.5, "volume_Å3_per_atom": 16.02, "magnetic_order": "none", "formation_energy_with_spin_orbit_eV_per_atom": -2.741, "band_gap_with_spin_orbit_eV": 7.45, "least_direct_gap_with_spin_orbit_eV": 7.47, "dimensions_of_bonding": 3, "is_polar": false, "nearest_neighbours_Å": {"H–F": 1.14, "Ra–F": 2.77}, "neighbours": {"Ra": "8 F at 2.77 Å", "H": "2 F at 1.14 Å (178° apart)", "F": "1 H at 1.14 Å and 2 Ra at 2.77 Å (Ra–F–Ra 113°)"}, "lowest_mixture_of_other_formulas": [{"formula": "RaH6F8", "space_group": "P-62c", "share_of_atoms": 0.714, "formation_energy_eV_per_atom": -2.21, "structure_is_by_analogy": true}, {"formula": "RaF2", "space_group": "Fm-3m", "share_of_atoms": 0.286, "formation_energy_eV_per_atom": -4.072}], "energy_above_that_mixture_meV_per_atom": -1}, "notes_on_the_results": {"notes": ["Through its 8 F, Ra shares edges with 4 Ra.", "The relaxed crystal is itself among the listed phases, one built by analogy with a form of CaH₂F₄.", "No moments survive from a start with parallel spins.", "The band gap is indirect, from a point near k = (0, 0, 0.43) to Γ. At their nearest, the two edges' k-points lie 0.21 Å⁻¹ apart. The least direct gap lies at Γ. Here k is in the reciprocal axes of the conventional cell."]}, "run_times": {"relaxation_and_ground_state": ["The learned potential PET-MAD, first guess at the structure, which DFT may not use (14 atoms): 15 s on 4 vCPUs (AMD EPYC).", "r²SCAN single point, 3 runs (14 atoms): from 14 s (32 k-points) to 48 s (45 k-points, spin-polarised) on 4 vCPUs (Intel Xeon), summing to 1.7 min.", "r²SCAN relaxation (14 atoms, 45 k-points, 11 steps): 1.9 min on 4 vCPUs (Intel Xeon).", "r²SCAN single point with band energies, 2 runs (14 atoms, 45 k-points): 17 s (bands at 12 k-points) and 31 s (bands at 58 k-points) on 4 vCPUs (Intel Xeon).", "r²SCAN+SOC single point with band energies, 2 runs (14 atoms, 32 k-points): 45 s (bands at 11 k-points) and 54 s (with a search for the band edges over many further k-points) on 16 vCPUs.", "Together these used 45 vCPU-minutes."]}}